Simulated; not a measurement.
{"formula": "CaAu6In5", "space_group": "C2/m", "property": "plasma frequency and Fermi velocity", "method": {"name": "r²SCAN", "program": "The DFT code and BoltzTraP2 26.3.1", "known_error": "In our tests on 28 metals, its plasma frequencies missed the measured ones by 13% in the median and were mostly too high, most of all in the magnets Fe and FeSn, at 1.7 and 2.6 times the measured."}, "notes": ["BoltzTraP2 interpolated the bands from 9578 irreducible k-points. The sums over the Fermi surface are at 300 K, without spin–orbit coupling. The plasma frequency is Drude's, unscreened. All electrons are taken to have one mean free path λ, which isn't calculated. Correlations that make electrons heavier are left out."], "structure": {"cell": {"a": 17.457, "b": 4.257, "c": 7.595, "beta": 107.92}, "sites": [["Ca", "2a", 0, 0, 0], ["Au", "4i", 0.1599, 0, 0.516], ["Au", "4i", 0.1919, 0, 0.0224], ["Au", "4i", 0.4667, 0, 0.7035], ["In", "2c", 0, 0, 0.5], ["In", "4i", 0.3156, 0, 0.7388], ["In", "4i", 0.3648, 0, 0.2341]], "relaxed_in": "r²SCAN", "starting_structure": "a calculated one from the Alexandria database"}, "values": {"plasma_frequency_eV": 5.26, "rms_fermi_velocity_1e5_m_per_s": 7.67, "resistivity_times_mean_free_path_1e-16_ohm_m2": 14.9, "lowest_plasma_frequency_eV": 3.88, "highest_plasma_frequency_eV": 5.99, "resistivity_times_mean_free_path_along_best_axis_1e-16_ohm_m2": 12.0, "resistivity_times_mean_free_path_along_worst_axis_1e-16_ohm_m2": 23.7}, "ground_state": {"method": "r²SCAN", "program": "dft", "energy_above_hull_meV_per_atom": 81, "magnetic_order": "none"}, "notes_on_the_results": {"notes": ["The plasma frequency is 5.99 eV along b, 5.65 at 9° from a and 3.88 at 9° from the normal to the ab plane, with a root mean square of 5.26. On their own k-mesh, these sums have 0.40 states per eV and atom at the Fermi level.", "The resistivity times λ is 12.0 × 10⁻¹⁶ Ω m² along b, 13.2 at 11° from a and 23.7 at 11° from the normal to the ab plane, with a harmonic mean of 14.9.", "The remaining notes are on the crystal's structure and ground state.", "The crystal's relaxation began in space group P-1 with 12 atoms in the primitive cell, and ended within 0.03 Å of the higher symmetry of space group C2/m."]}, "run_times": {"this_property": ["r²SCAN single point with band energies, 22 runs (12 atoms, 192 k-points): from 29 s (bands at 151 k-points) to 2.4 min (bands at 958 k-points) on 16 vCPUs, summing to 26 min.", "BoltzTraP2, band interpolation and Boltzmann transport, 3 runs (12 atoms, 7 bands): from 9 s (151 irreducible k-points) to 11 s (1,204 irreducible k-points) on 4 vCPUs (AMD EPYC), summing to 30 s.", "BoltzTraP2, band interpolation and Boltzmann transport, 2 runs (12 atoms, 7 bands): 30 s (3,362 irreducible k-points) and 4.4 min (9,578 irreducible k-points) on 32 vCPUs (Intel Xeon).", "Together these used 9.6 vCPU-hours."]}}